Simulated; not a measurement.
{"formula": "MgCdSn2As4", "space_group": "I-4", "property": "point defect", "of": {"defect": "Sb on Sn's site", "site": ["Sn", "2d", 0, 0.5, 0.75]}, "method": {"name": "HSE06 supercell at one k-point, with the atoms held where r²SCAN+rVV10 left them after a search in PBEsol, and corrected for its size", "program": "VASP 6.6.1, with our DFT code for the band gap and the permittivities, and pydefect 0.10.1 for the correction", "known_error": "Twenty donors' levels were 0.13 eV from measured ones on average, but the eight deeper than 0.1 eV were 0.3 off and the worst 1.2."}, "notes": ["Only the nearest neighbours are listed, so longer bonds may be left out.", "A shallow level's depth isn't the hybrid's own, since the model takes its mass and permittivity from the study in r²SCAN."], "caution": "Some of these results are doubtful; see the notes after them.", "structure": {"cell": {"a": 6.094, "c": 11.909}, "sites": [["Mg", "2a", 0, 0, 0], ["Cd", "2c", 0, 0.5, 0.25], ["Sn", "2b", 0, 0, 0.5], ["Sn", "2d", 0, 0.5, 0.75], ["As", "8g", 0.2469, 0.2521, 0.8765]], "relaxed_in": "r²SCAN+rVV10", "starting_structure": "a calculated one from the Open Quantum Materials Database"}, "values": {"host_band_gap_eV": 0.84, "stable_charges": [1, 0], "transition_levels": [{"charges": "+1/0", "above_valence_band_eV": 0.84, "below_conduction_band_eV": 0.0, "kind": "shallow donor"}]}, "ground_state": {"method": "r²SCAN+rVV10", "program": "our DFT code", "energy_above_hull_meV_per_atom": 0, "magnetic_order": "none"}, "notes_on_the_results": {"notes": ["Charges from +1 to −1 were calculated, in a supercell of 48 atoms whose images lie 11.3 Å apart. There, at one mean-value k-point, away from Γ, VASP relaxed ten defect structures with PBEsol, and then, with r²SCAN+rVV10, the best at each charge that the defect held. A relaxation stops, often at its first step in the second functional, once it is predicted to gain under 4 meV more in the first or 8 meV in the second, and that gain is counted. One that runs out of steps may have up to 50 meV left. The size correction (after Kumagai and Oba) uses a static permittivity of 13.8 to 14.3 by axis. Of two sites it is on the one that is lowest at a charge of +1, by 0.01 eV in PBEsol. Its other charges were started only there, and on another site its levels may differ.", "VASP then ran HSE06 on two of the defect's structures and on the perfect cell, with the atoms held. Those are the states that were stable in r²SCAN or might become so, and the hybrid hasn't tested any other charge. The valence-band top is the perfect cell's highest level, moved by r²SCAN's step from its k-point to the true top, and the gap of 0.8 eV is HSE06's by our DFT code. These values leave out spin–orbit coupling, which narrows the ground state's gap by 0.08 eV.", "As the Fermi level rises through the gap, the defect's charge goes from +1 to 0. (+1/0) is shallow: no deeper state of its electron was found, and a hydrogen-like model with a calculated band mass of 0.077 free-electron masses binds it by under 0.01 eV. No negative state was found to be stable in the gap.", "Counting from the valence-band top, the study from r²SCAN+rVV10's energies, in the same gap, has (+1/0) shallow, under 0.01 eV from the conduction-band bottom by a hydrogen-like model.", "At a charge of +1, it has 4 As at 2.62 Å, where Sn had 4 As at 2.61 Å.", "The remaining notes are on the crystal's structure and ground state.", "At its size, the gap in r²SCAN+rVV10 is typically 20 to 40% too narrow, by our tests, and can be under half the real one."]}, "run_times": {"this_property": ["Our DFT code, r²SCAN single point, 2 runs (8 atoms): 11 s (4×4×4 k-mesh) and 19 s (200 k-points) on 4 vCPUs (AMD EPYC).", "Our DFT code, r²SCAN single point with band energies, 3 runs (8 atoms, 5×5×5 k-mesh): from 12 s (bands at 3 k-points) to 30 s (bands at 97 k-points) on 4 vCPUs (AMD EPYC), summing to 56 s.", "Our DFT code, HSE06 single point (8 atoms, 75 k-points): 43 s on 16 vCPUs (AMD EPYC).", "Our DFT code, r²SCAN DFPT Γ-point phonons, permittivity and Born charges with their ground state (8 atoms, 200 k-points, further k-points of its own for the field's response): 2.8 min on 16 vCPUs (AMD EPYC).", "pydefect, finite-size charge corrections, 15 runs: 2 to 3 s each on 4 vCPUs, summing to 36 s.", "Its runs, timed or not, include those on the perfect crystal, and the semilocal search for the defect's structures."]}}